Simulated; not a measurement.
{"title": "S in place of N, by its depth in InN(10-10)", "sort": "surface segregation", "process": "epitaxy on InN from the vapour, or its doping, pretreatment or contamination", "equation": "S (deep) + N (shallow) → S (shallow) + N (deep)", "surface": "InN(10-10): the unreconstructed m-plane. It is clean.", "series": [{"series": "surface segregation, as the dopant changes (its sublattice: anion sites; crystal: InN; face: (10-10); cover: none)", "what_changes": "the dopant", "here": "S"}, {"series": "surface segregation, as the crystal changes (dopant: S; its sublattice: anion sites; face: (10-10); cover: none)", "what_changes": "the crystal", "here": "InN"}, {"series": "surface segregation, as the face changes (dopant: S; its sublattice: anion sites; crystal: InN; cover: none)", "what_changes": "the face", "here": "(10-10)"}], "method": {"slab": "The slab has 10 atomic layers, and was built at the bulk's r²SCAN+rVV10 lattice constants. Its lowest two layers are held, as is the underside's ending of H. The top's reconstruction and cover were chosen, and weren't tested against others. The dopant was relaxed from the lattice's sites, and from those with four neighbours in the lattice also with one bond stretched. No other form, such as an interstitial, was searched for. For this record DFT relaxed all but the 48 held atoms of the slab's 176 (In₈₀N₇₉H₁₆S), in a periodic cell of 14.15 by 11.41 Å at 90° (1.61 nm²) that is 27.5 Å high.", "dft": "Plane-wave PAW DFT in our DFT code, with a cutoff of 510 eV (around which the plane waves fade out), a 2×2 mesh of k-points shifted from Γ by 0.5 and 0.5 of a step, Gaussian smearing of 0.02 eV and a dipole correction. Structures were converged on r²SCAN+rVV10's own forces, to 0.03 eV/Å unless a doubt says otherwise, by our optimiser, in which a learned potential only chooses the next point. Each energy is then a single point with a search for lower electronic states, magnetic ones included. The values in HSE06-D3(BJ), rev-vdW-DF2 and RPBE are such single points on r²SCAN+rVV10's structures, and not those methods' own minima or saddles. RPBE has no dispersion term, so can put a state that dispersion binds, as it does a large adsorbed molecule, far too high. The values on a finer k-mesh are single points on the same structures.", "search": "Each slab was relaxed by DFT from the built lattice, with no search for rebuilt forms, so a lower form may exist."}, "known_errors": ["This sort of step missed our check against measurements. Against 6 measured segregation enthalpies on Si(001) and Ge(001), r²SCAN+rVV10 was off by 0.29 eV on average (53% of their mean size), and too low in 4. On the same structures the error was 0.30 eV (53%) in HSE06-D3(BJ), 0.26 eV (47%) in rev-vdW-DF2, 0.28 eV (51%) in RPBE. Of 9 differences over 0.3 eV between those cases, r²SCAN+rVV10 had the right sign in 8, and was off by 0.39 eV (72%) on average. The references are all one laboratory's, from growth that may not have reached equilibrium, and no compound was checked.", "On our structures, mostly of non-metals, VASP's single points repeated 133 of r²SCAN+rVV10's barriers to 0.008 eV on average (1% of their mean size), and 159 reaction energies to 0.012 eV (1%). A finer k-mesh moved such values by under 0.01 eV on average (under 1%), and by 0.17 eV at most.", "Segregation energies can depend more on the k-mesh than that average, where the dopant gives a carrier. A dopant can also give its carrier to the surface's own states, and its energy then needn't have levelled off by the deep reference's layer.", "Energies are electronic ones, extrapolated to no smearing, with no zero-point, thermal or entropy terms and no spin–orbit coupling. They hold for this slab and coverage, and the slab's size wasn't varied for this case."], "doubts": ["Some of these results are doubtful; see the notes after them."], "values": [{"quantity": "segregation energy to the top atomic layer", "definition": "The neutral slab's energy with the S atom there, less that with it in the sixth atomic layer, so it's negative where the shallower site is favoured. There is one S atom to 161 Å² of the face, so neither state is the dilute bulk's. A state whose carrier was spread out was also relaxed from the structure and moments of one in which it's trapped.", "eV": {"r²SCAN+rVV10": -1.56, "HSE06-D3(BJ)": -1.52, "rev-vdW-DF2": -1.49, "RPBE": -1.52, "r²SCAN+rVV10 on a finer k-mesh": -1.55}, "agreement": "The slab's 3 methods with dispersion agree on the sign, and span 0.07 eV, or 4% of r²SCAN+rVV10's value. RPBE, without dispersion, has the same sign as r²SCAN+rVV10."}, {"quantity": "segregation energy to the second atomic layer", "definition": "As for the value before, at this site.", "eV": {"r²SCAN+rVV10": 0.08, "HSE06-D3(BJ)": 0.15, "rev-vdW-DF2": 0.13, "RPBE": 0.11, "r²SCAN+rVV10 on a finer k-mesh": 0.23}, "agreement": "The slab's 3 methods with dispersion agree on the sign, and span 0.07 eV. RPBE, without dispersion, has the same sign as r²SCAN+rVV10."}, {"quantity": "segregation energy to the third atomic layer", "definition": "As for the value before, at this site.", "eV": {"r²SCAN+rVV10": -0.46, "HSE06-D3(BJ)": -0.48, "rev-vdW-DF2": -0.45, "RPBE": -0.49, "r²SCAN+rVV10 on a finer k-mesh": -0.45}, "agreement": "The slab's 3 methods with dispersion agree on the sign, and span 0.03 eV, or 7% of r²SCAN+rVV10's value. RPBE, without dispersion, has the same sign as r²SCAN+rVV10."}, {"quantity": "segregation energy to the fourth atomic layer", "definition": "As for the value before, at this site.", "eV": {"r²SCAN+rVV10": 0.02, "HSE06-D3(BJ)": 0.03, "rev-vdW-DF2": 0.01, "RPBE": 0.02, "r²SCAN+rVV10 on a finer k-mesh": 0.03}, "agreement": "The slab's 3 methods with dispersion agree on the sign, and span 0.02 eV."}], "notes": ["HSE06-D3(BJ)'s values are less sure, since the program warned of the state “S in the top atomic layer”, the state “S in the third atomic layer”, the state “S in the fourth atomic layer” and the state “S in the sixth atomic layer” (gap may close).", "In HSE06-D3(BJ) the atoms' moments differ much from r²SCAN+rVV10's in the state “S in the third atomic layer”, the state “S in the fourth atomic layer” and the state “S in the sixth atomic layer”."], "states": {"about": "All of these are r²SCAN+rVV10's, unless a key names another method. An atom's number is its place in the cell, and a bonded neighbour is any atom within about 1.3 times the sum of the covalent radii, which at a saddle can be a mere contact. Atoms' moments are Hirshfeld's. A slab's gap and edges are those of the whole thin slab at its k-points, surface states and underside included, so they aren't the material's own. Those points omit Γ, so they can overstate even the slab's gap, and serve only to compare states. The dipole is the whole cell's, and is positive where its positive end is on top.", "each": [{"state": "S in the top atomic layer", "formula": "In₈₀N₇₉H₁₆S", "forms_relaxed_by_dft": 2, "bonded_neighbours_Å": {"S6": "In2 2.46, In26 2.55, In27 2.55"}, "bader_charges_e": {"S6": -0.95}, "moments_muB": {"cell": 0.65}, "gap_eV": {"r²SCAN+rVV10": 0.03, "HSE06-D3(BJ)": 0.11}, "band_edges_from_the_vacuum_eV": {"HSE06-D3(BJ)": {"highest_filled": -4.14, "lowest_empty": -4.03}}, "dipole_e_Å": 0.67, "positions_Å": "In2 5.31 2.71 20.77; S6 5.31 5.04 21.54; In26 3.42 5.72 19.96; In27 7.19 5.72 19.96"}, {"state": "S in the second atomic layer", "formula": "In₈₀N₇₉H₁₆S", "forms_relaxed_by_dft": 2, "bonded_neighbours_Å": {"S22": "In2 2.47, In18 2.51, In34 2.57, In1 2.62"}, "bader_charges_e": {"S22": -1.02}, "moments_muB": {"cell": 1.0, "In1": 0.42}, "gap_eV": {"r²SCAN+rVV10": 0.32, "HSE06-D3(BJ)": 0.55}, "band_edges_from_the_vacuum_eV": {"r²SCAN+rVV10": {"highest_filled": -4.68, "lowest_empty": -4.37}, "HSE06-D3(BJ)": {"highest_filled": -4.69, "lowest_empty": -4.14}}, "dipole_e_Å": 0.51, "positions_Å": "In1 1.36 3.22 21.39; In2 5.56 3.17 20.88; In18 3.52 -0.35 20.08; S22 3.42 2.16 20.17; In34 3.52 2.90 17.71"}, {"state": "S in the third atomic layer", "formula": "In₈₀N₇₉H₁₆S", "forms_relaxed_by_dft": 3, "bonded_neighbours_Å": {"S38": "In58 2.48, In57 2.48, In34 2.51, In26 2.66"}, "bader_charges_e": {"S38": -1.07}, "gap_eV": {"r²SCAN+rVV10": 0.0, "HSE06-D3(BJ)": 0.09}, "dipole_e_Å": 0.57, "positions_Å": "In26 3.54 5.79 20.61; In34 3.54 2.53 17.85; S38 3.54 5.04 18.06; In57 1.55 5.76 16.76; In58 5.53 5.76 16.76"}, {"state": "S in the fourth atomic layer", "formula": "In₈₀N₇₉H₁₆S", "forms_relaxed_by_dft": 3, "bonded_neighbours_Å": {"S54": "In35 2.48, In34 2.48, In66 2.51, In50 2.51"}, "bader_charges_e": {"S54": -1.05}, "gap_eV": {"r²SCAN+rVV10": 0.0, "HSE06-D3(BJ)": 0.09}, "dipole_e_Å": 0.56, "positions_Å": "In34 3.28 2.97 18.03; In35 7.34 2.97 18.03; In50 5.31 -0.40 16.91; S54 5.31 2.11 16.89; In66 5.31 2.94 14.52"}, {"state": "S in the sixth atomic layer", "formula": "In₈₀N₇₉H₁₆S", "forms_relaxed_by_dft": 3, "bonded_neighbours_Å": {"S86": "In98 2.48, In65 2.49, In66 2.49, In82 2.51"}, "bader_charges_e": {"S86": -1.06}, "gap_eV": {"r²SCAN+rVV10": 0.0, "HSE06-D3(BJ)": 0.08}, "dipole_e_Å": 0.37, "positions_Å": "In65 1.50 2.94 15.00; In66 5.58 2.94 15.00; In82 3.54 -0.40 13.83; S86 3.54 2.11 13.83; In98 3.54 2.94 11.50"}]}, "notes_on_the_results": {"doubts": ["In the deep reference the dopant's carrier is spread out, while with the dopant in some shallower sites it's trapped on one other atom. Those values include that trapping, which a hybrid tends to favour."]}, "run_times": ["r²SCAN+rVV10 relaxation in our DFT code, with the learned potential PET-MAD choosing the steps, 13 runs (176 atoms): 351 to 1,882 s each on 32 vCPUs (AMD EPYC, Intel Xeon).", "r²SCAN+rVV10 single point in our DFT code, with a search for lower electronic states, 13 runs (176 atoms): 213 to 929 s each on 32 vCPUs (AMD EPYC, Intel Xeon).", "rev-vdW-DF2 single point in our DFT code, with a search for lower electronic states, 5 runs (176 atoms): 113 to 300 s each on 32 vCPUs (AMD EPYC, Intel Xeon).", "RPBE single point in our DFT code, with a search for lower electronic states, 5 runs (176 atoms): 111 to 536 s each on 32 vCPUs (AMD EPYC, Intel Xeon).", "HSE06-D3(BJ) single point in our DFT code, with a search for lower electronic states, 5 runs (176 atoms): 41 to 44 s each on one H100.", "r²SCAN+rVV10 single point in our DFT code, with a search for lower electronic states, 5 runs (176 atoms): 476 to 1,040 s each on 60 vCPUs (AMD EPYC, Intel Xeon)."]}